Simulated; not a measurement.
{"formula": "La2NiPt4Sb3", "space_group": "P-4m2", "property": "magnetic moments under pressure", "method": {"name": "r²SCAN, from cells of slightly less and more volume with the shape and atoms relaxed, at 0 K", "program": "dft", "known_error": "In our tests of r²SCAN on three strongly magnetic metals, the net moment's fall with pressure was within 12% of the measured one in two of them, but three times too small in YFe₂, and in 29 crystals whose d ln m/d ln V was 1 or more, another meta-GGA found no magnetic order in half, and typically differed by a factor of two in the rest."}, "notes": ["The values leave out spin–orbit coupling.", "The remaining notes are on the crystal's structure and ground state.", "r²SCAN can give a metal moments that are too large, or that the real one lacks, and can choose the wrong order."], "caution": "Some of these results are doubtful; see the notes after them.", "structure": {"cell": {"a": 4.561, "c": 10.395}, "sites": [["La", "2g", 0, 0.5, 0.2488], ["Ni", "1a", 0, 0, 0], ["Pt", "1c", 0.5, 0.5, 0.5], ["Pt", "1d", 0, 0, 0.5], ["Pt", "2g", 0, 0.5, 0.8833], ["Sb", "1b", 0.5, 0.5, 0], ["Sb", "2g", 0, 0.5, 0.6339]], "relaxed_in": "r²SCAN", "starting_structure": "a calculated one from the Alexandria database"}, "values": {"log_moment_slope_with_log_volume": 2.21, "hydrostatic_bulk_modulus_GPa": 123}, "ground_state": {"method": "r²SCAN", "program": "dft", "energy_above_hull_meV_per_atom": 52, "magnetic_order": "ferromagnetic", "kind_of_order_is_decided_in_this_method": false}, "notes_on_the_results": {"notes": ["With 2% less and more volume (steps of 0.02 in ln V), and the shape and atoms relaxed, in the same magnetic order, the pressure changes by +2.59 and −2.34 GPa, which is a bulk modulus of 123 GPa. Each 1% of volume changes a by 0.41% and c by 0.19%.", "The integral of the spin density's size, which is 0.12 μB per atom, changes by −4.51% when squeezed and by +4.34% when stretched, so d ln m/d ln V is 2.21. The net moment changes by −0.026 and +0.028 μB per formula unit.", "Its elastic constants didn't settle whether the structure is mechanically stable, and these results are for it with its symmetry kept.", "The remaining notes are on the crystal's structure and ground state.", "The magnetic order is undecided, since the lowest states are too close to rank with confidence.", "A distortion to a lower symmetry strains the crystal by up to 0.4% and shifts atoms by up to 0.05 Å, which is averaged out in the structure that is given."]}, "run_times": {"this_property": ["r²SCAN relaxation in a fixed cell, 6 runs (40 atoms, 108 k-points, spin-polarised): from 5.2 min (3 steps) to 23 min (5 steps) on 16 vCPUs, summing to 71 min."]}}